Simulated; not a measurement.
{"series": "Al0.75Sc0.25N with n Ca on cation sites and n Zr on cation sites, in a cell of 48 formula units, stress-free", "what_changes": "the number n", "about": "These values are gathered from the members' own records, and the series may have further members that aren't given here. A pair of members is compared in the methods that have both. The methods disagree on it if two put it in opposite orders, each by more than any stated margin, and it's otherwise too close to tell if one is within that margin. Signs are counted likewise. A percentage is null where the mean size is within the margin. Agreement between methods doesn't show that they're right.", "quantities": [{"quantity": "the rock salt phase's energy over the wurtzite phase's, in meV per formula unit", "methods_and_checks": ["DFT, from structures that the learned potential PET-MAD proposed. Each semilocal functional has its own relaxations, and any other method is a single point on those of r²SCAN+rVV10. Rock salt's cations are always quasi-random. The nearest checks against measurements follow, for r²SCAN+rVV10. The dopant's share past which rock salt is lower than wurtzite, against where it first appears in films: 33% off on 4 values (mark 25%). This missed our marks. It's 49% against 35 to 40% in AlScN, 37% against 58% in ZnMgO, and 19% against 30% in AlCrN."], "members": [{"member": "n = 0 (Al36Sc12N48)", "r²SCAN+rVV10": 157.7, "r²SCAN": 202.4, "PBEsol": 74.5, "LDA": 53.4, "HSE06": 160.3}, {"member": "n = 1 (Al34Sc12ZrCaN48)", "r²SCAN+rVV10": 166.4, "r²SCAN": 211.5, "PBEsol": 83.2, "LDA": 62.6, "HSE06": 170.8}, {"member": "n = 2 (Al32Sc12Zr2Ca2N48)", "r²SCAN+rVV10": 147.1, "r²SCAN": 192.4, "PBEsol": 68.9, "LDA": 47.6, "HSE06": 154.4}, {"member": "n = 4 (Al28Sc12Zr4Ca4N48)", "r²SCAN+rVV10": 105.0, "r²SCAN": 150.0, "PBEsol": 34.7, "LDA": 11.1, "HSE06": 119.7}], "agreement": {"margin": 2.0, "all methods": {"on_each_member's_sign": {"agree": 4, "disagree": 0}, "on_each_pair's_order": {"agree": 6, "disagree": 0}}, "r²SCAN against r²SCAN+rVV10": {"on_each_member's_sign": {"agree": 4, "disagree": 0}, "on_each_pair's_order": {"agree": 6, "disagree": 0}, "mean_difference": 45.0, "mean_absolute_difference_as_percent_of_the_mean_size": 31.3, "mean_absolute_difference_in_changes_between_members_as_percent_of_their_mean_size": 1.0}, "PBEsol against r²SCAN+rVV10": {"on_each_member's_sign": {"agree": 4, "disagree": 0}, "on_each_pair's_order": {"agree": 6, "disagree": 0}, "mean_difference": -78.7, "mean_absolute_difference_as_percent_of_the_mean_size": 54.7, "mean_absolute_difference_in_changes_between_members_as_percent_of_their_mean_size": 22.4}, "LDA against r²SCAN+rVV10": {"on_each_member's_sign": {"agree": 4, "disagree": 0}, "on_each_pair's_order": {"agree": 6, "disagree": 0}, "mean_difference": -100.0, "mean_absolute_difference_as_percent_of_the_mean_size": 69.7, "mean_absolute_difference_in_changes_between_members_as_percent_of_their_mean_size": 18.2}, "HSE06 against r²SCAN+rVV10": {"on_each_member's_sign": {"agree": 4, "disagree": 0}, "on_each_pair's_order": {"agree": 6, "disagree": 0}, "mean_difference": 7.25, "mean_absolute_difference_as_percent_of_the_mean_size": 5.0, "mean_absolute_difference_in_changes_between_members_as_percent_of_their_mean_size": 20.1}}}, {"quantity": "the wurtzite phase's gap, in eV", "methods_and_checks": ["DFT, from structures that the learned potential PET-MAD proposed. Each semilocal functional has its own relaxations, and any other method is a single point on those of r²SCAN+rVV10. The gap counts a defect's level. The nearest checks against measurements follow. The HSE06 gap, against AlScN, AlBN, AlYN and ZnMgO films: 12% off on 13 values (mark 10%); the changes are 39% off; 7 of 8 go the right way. This missed our marks."], "members": [{"member": "n = 0 (Al36Sc12N48)", "r²SCAN+rVV10": 3.93, "r²SCAN": 3.97, "PBEsol": 3.43, "LDA": 3.4, "HSE06": 4.81}, {"member": "n = 1 (Al34Sc12ZrCaN48)", "r²SCAN+rVV10": 3.75, "r²SCAN": 3.76, "PBEsol": 3.3, "LDA": 3.27, "HSE06": 4.67}, {"member": "n = 2 (Al32Sc12Zr2Ca2N48)", "r²SCAN+rVV10": 3.25, "r²SCAN": 3.26, "PBEsol": 2.87, "LDA": 2.86, "HSE06": 4.11}, {"member": "n = 4 (Al28Sc12Zr4Ca4N48)", "r²SCAN+rVV10": 2.33, "r²SCAN": 2.35, "PBEsol": 2.0, "LDA": 1.96, "HSE06": 3.13}], "agreement": {"margin": 0.03, "all methods": {"on_each_member's_sign": {"agree": 4, "disagree": 0}, "on_each_pair's_order": {"agree": 6, "disagree": 0}}, "r²SCAN against r²SCAN+rVV10": {"on_each_member's_sign": {"agree": 4, "disagree": 0}, "on_each_pair's_order": {"agree": 6, "disagree": 0}, "mean_difference": 0.02, "mean_absolute_difference_as_percent_of_the_mean_size": 0.6, "mean_absolute_difference_in_changes_between_members_as_percent_of_their_mean_size": 1.9}, "PBEsol against r²SCAN+rVV10": {"on_each_member's_sign": {"agree": 4, "disagree": 0}, "on_each_pair's_order": {"agree": 6, "disagree": 0}, "mean_difference": -0.415, "mean_absolute_difference_as_percent_of_the_mean_size": 12.5, "mean_absolute_difference_in_changes_between_members_as_percent_of_their_mean_size": 10.9}, "LDA against r²SCAN+rVV10": {"on_each_member's_sign": {"agree": 4, "disagree": 0}, "on_each_pair's_order": {"agree": 6, "disagree": 0}, "mean_difference": -0.443, "mean_absolute_difference_as_percent_of_the_mean_size": 13.3, "mean_absolute_difference_in_changes_between_members_as_percent_of_their_mean_size": 10.8}, "HSE06 against r²SCAN+rVV10": {"on_each_member's_sign": {"agree": 4, "disagree": 0}, "on_each_pair's_order": {"agree": 6, "disagree": 0}, "mean_difference": 0.865, "mean_absolute_difference_as_percent_of_the_mean_size": 26.1, "mean_absolute_difference_in_changes_between_members_as_percent_of_their_mean_size": 7.2}}}, {"quantity": "the barrier to uniform reversal by the layered hexagonal structure, in meV per formula unit", "methods_and_checks": ["DFT, from structures that the learned potential PET-MAD proposed. Each semilocal functional has its own relaxations, and any other method is a single point on those of r²SCAN+rVV10. A barrier is its top over the starting state, so it leaves out the larger climb from any lower structure on the way. Barriers have no measured values. The nearest checks against measurements follow, for r²SCAN+rVV10. The steepest slope of a uniform reversal's energy against its polarisation, in stress-free cells, against alloy films' coercive fields: 4.0 times as large on 9 values (mark 50%). This missed our marks. In clamped AlScN it's 6 times. Films switch by nuclei and moving walls. That slope's relative changes, against those of coercive fields: the changes are 39% off; 12 of 14 go the right way. This met our marks."], "members": [{"member": "n = 0 (Al36Sc12N48)", "r²SCAN+rVV10": 117.4, "r²SCAN": 126.8, "PBEsol": 85.4, "LDA": 79.8, "HSE06": 115.3}, {"member": "n = 1 (Al34Sc12ZrCaN48)", "r²SCAN+rVV10": 117.6, "r²SCAN": 127.1, "PBEsol": 83.3, "LDA": 77.7, "HSE06": 114.7}, {"member": "n = 2 (Al32Sc12Zr2Ca2N48)", "r²SCAN+rVV10": 102.4, "r²SCAN": 111.7, "PBEsol": 71.1, "LDA": 65.1, "HSE06": 100.0}, {"member": "n = 4 (Al28Sc12Zr4Ca4N48)", "r²SCAN+rVV10": 81.8, "r²SCAN": 91.5, "PBEsol": 49.6, "LDA": 41.9, "HSE06": 79.8}], "agreement": {"margin": 2.0, "all methods": {"on_each_member's_sign": {"agree": 4, "disagree": 0}, "on_each_pair's_order": {"agree": 5, "disagree": 0, "too_close_to_tell": 1}}, "r²SCAN against r²SCAN+rVV10": {"on_each_member's_sign": {"agree": 4, "disagree": 0}, "on_each_pair's_order": {"agree": 5, "disagree": 0, "too_close_to_tell": 1}, "mean_difference": 9.47, "mean_absolute_difference_as_percent_of_the_mean_size": 9.0, "mean_absolute_difference_in_changes_between_members_as_percent_of_their_mean_size": 1.1}, "PBEsol against r²SCAN+rVV10": {"on_each_member's_sign": {"agree": 4, "disagree": 0}, "on_each_pair's_order": {"agree": 5, "disagree": 0, "too_close_to_tell": 1}, "mean_difference": -32.5, "mean_absolute_difference_as_percent_of_the_mean_size": 31.0, "mean_absolute_difference_in_changes_between_members_as_percent_of_their_mean_size": 7.5}, "LDA against r²SCAN+rVV10": {"on_each_member's_sign": {"agree": 4, "disagree": 0}, "on_each_pair's_order": {"agree": 5, "disagree": 0, "too_close_to_tell": 1}, "mean_difference": -38.7, "mean_absolute_difference_as_percent_of_the_mean_size": 36.9, "mean_absolute_difference_in_changes_between_members_as_percent_of_their_mean_size": 8.3}, "HSE06 against r²SCAN+rVV10": {"on_each_member's_sign": {"agree": 4, "disagree": 0}, "on_each_pair's_order": {"agree": 5, "disagree": 0, "too_close_to_tell": 1}, "mean_difference": -2.35, "mean_absolute_difference_as_percent_of_the_mean_size": 2.2, "mean_absolute_difference_in_changes_between_members_as_percent_of_their_mean_size": 2.5}}}, {"quantity": "the barrier on the lowest free path found, in meV per formula unit", "methods_and_checks": ["DFT, from structures that the learned potential PET-MAD proposed. Each semilocal functional has its own relaxations, and any other method is a single point on those of r²SCAN+rVV10. A barrier is its top over the starting state, so it leaves out the larger climb from any lower structure on the way. On a free path the rows of atoms needn't reverse in step, so its barrier depends on the cell's size. The main method is r²SCAN+rVV10. The other methods have only the saddle that is highest in the main one. Barriers have no measured values. The nearest checks against measurements follow, for r²SCAN+rVV10. The steepest slope of a uniform reversal's energy against its polarisation, in stress-free cells, against alloy films' coercive fields: 4.0 times as large on 9 values (mark 50%). This missed our marks. In clamped AlScN it's 6 times. Films switch by nuclei and moving walls. That slope's relative changes, against those of coercive fields: the changes are 39% off; 12 of 14 go the right way. This met our marks."], "members": [{"member": "n = 0 (Al36Sc12N48)", "r²SCAN+rVV10": 75.2, "r²SCAN": 73.2, "PBEsol": 71.4, "LDA": 73.4, "HSE06": 72.3}, {"member": "n = 1 (Al34Sc12ZrCaN48)", "r²SCAN+rVV10": 73.7, "r²SCAN": 71.6, "PBEsol": 68.5, "LDA": 70.4, "HSE06": 70.0}, {"member": "n = 2 (Al32Sc12Zr2Ca2N48)", "r²SCAN+rVV10": 63.8, "r²SCAN": 62.8, "PBEsol": 57.7, "LDA": 57.4, "HSE06": 61.1}, {"member": "n = 4 (Al28Sc12Zr4Ca4N48)", "note": "Its own record lists a doubt. In LDA no saddle was found near the free path's top, so it has no value there.", "r²SCAN+rVV10": 49.1, "r²SCAN": 48.1, "PBEsol": 43.7, "HSE06": 47.4}], "agreement": {"margin": 2.0, "all methods": {"on_each_member's_sign": {"agree": 4, "disagree": 0}, "on_each_pair's_order": {"agree": 5, "disagree": 0, "too_close_to_tell": 1}}, "r²SCAN against r²SCAN+rVV10": {"on_each_member's_sign": {"agree": 4, "disagree": 0}, "on_each_pair's_order": {"agree": 5, "disagree": 0, "too_close_to_tell": 1}, "mean_difference": -1.53, "mean_absolute_difference_as_percent_of_the_mean_size": 2.3, "mean_absolute_difference_in_changes_between_members_as_percent_of_their_mean_size": 4.9}, "PBEsol against r²SCAN+rVV10": {"on_each_member's_sign": {"agree": 4, "disagree": 0}, "on_each_pair's_order": {"agree": 5, "disagree": 0, "too_close_to_tell": 1}, "mean_difference": -5.12, "mean_absolute_difference_as_percent_of_the_mean_size": 7.8, "mean_absolute_difference_in_changes_between_members_as_percent_of_their_mean_size": 8.0}, "HSE06 against r²SCAN+rVV10": {"on_each_member's_sign": {"agree": 4, "disagree": 0}, "on_each_pair's_order": {"agree": 5, "disagree": 0, "too_close_to_tell": 1}, "mean_difference": -2.75, "mean_absolute_difference_as_percent_of_the_mean_size": 4.2, "mean_absolute_difference_in_changes_between_members_as_percent_of_their_mean_size": 7.0}, "LDA against r²SCAN+rVV10": {"on_each_member's_sign": {"agree": 3, "disagree": 0}, "on_each_pair's_order": {"agree": 2, "disagree": 0, "too_close_to_tell": 1}, "mean_difference": -3.83, "mean_absolute_difference_as_percent_of_the_mean_size": 5.4, "mean_absolute_difference_in_changes_between_members_as_percent_of_their_mean_size": 40.4}}}, {"quantity": "the polarisation that reverses by the layered hexagonal structure, in μC/cm²", "methods_and_checks": ["DFT, from structures that the learned potential PET-MAD proposed. Each semilocal functional has its own relaxations, and any other method is a single point on those of r²SCAN+rVV10. The nearest checks against measurements follow, for r²SCAN+rVV10. The polarisation, against the remanent one of AlScN, AlBN, AlYN, AlGdN, GaScN and ZnMgO films: 7% off on 15 values (mark 10%); the changes are 37% off; 6 of 6 go the right way. This met our marks."], "members": [{"member": "n = 0 (Al36Sc12N48)", "r²SCAN+rVV10": 116.9, "r²SCAN": 117.3, "PBEsol": 115.6, "LDA": 116.6}, {"member": "n = 1 (Al34Sc12ZrCaN48)", "r²SCAN+rVV10": 114.3, "r²SCAN": 114.6, "PBEsol": 112.8, "LDA": 113.6}, {"member": "n = 2 (Al32Sc12Zr2Ca2N48)", "r²SCAN+rVV10": 109.5, "r²SCAN": 110.2, "PBEsol": 107.7, "LDA": 108.0}, {"member": "n = 4 (Al28Sc12Zr4Ca4N48)", "r²SCAN+rVV10": 101.2, "r²SCAN": 102.3, "PBEsol": 98.3, "LDA": 97.4}], "agreement": {"margin": 0.3, "all methods": {"on_each_member's_sign": {"agree": 4, "disagree": 0}, "on_each_pair's_order": {"agree": 6, "disagree": 0}}, "r²SCAN against r²SCAN+rVV10": {"on_each_member's_sign": {"agree": 4, "disagree": 0}, "on_each_pair's_order": {"agree": 6, "disagree": 0}, "mean_difference": 0.625, "mean_absolute_difference_as_percent_of_the_mean_size": 0.6, "mean_absolute_difference_in_changes_between_members_as_percent_of_their_mean_size": 5.2}, "PBEsol against r²SCAN+rVV10": {"on_each_member's_sign": {"agree": 4, "disagree": 0}, "on_each_pair's_order": {"agree": 6, "disagree": 0}, "mean_difference": -1.88, "mean_absolute_difference_as_percent_of_the_mean_size": 1.7, "mean_absolute_difference_in_changes_between_members_as_percent_of_their_mean_size": 9.8}, "LDA against r²SCAN+rVV10": {"on_each_member's_sign": {"agree": 4, "disagree": 0}, "on_each_pair's_order": {"agree": 6, "disagree": 0}, "mean_difference": -1.58, "mean_absolute_difference_as_percent_of_the_mean_size": 1.4, "mean_absolute_difference_in_changes_between_members_as_percent_of_their_mean_size": 21.8}}}]}